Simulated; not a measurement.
{"material": "amorphous SiO₂/largely crystalline HfO₂ with an oxide layer of Nb", "family": "dipole layers between amorphous silica and largely crystalline hafnia", "design": {"dopant": "Nb", "codopant": null, "share": 50}, "added_cations_1e14_per_cm2": {"Nb": 7.26}, "method": "Learned potentials made this structure. NEP89 quenched the two films, and PET-MAD relaxed them, and then, with every mass set to 25 u, melted the middle of the stack at 5000 K, held it at 3200 K for 4.5 ps, cooled it to 1400 K in 9 ps and then to 100 K, and relaxed it. r²SCAN at 500 eV (PAW, Γ point, dipole correction) then relaxed it for up to 12 steps, towards 0.12 eV/Å. Atoms tagged 0 stayed where the potentials put them, and those tagged 2 moved as one body. The undoped stacks' and crystalline oxides' values were calculated beforehand in the DFT code, with the same PAW files. A threshold shift is the vacuum step of a blank, which is the same stack with a layer of HfO₂, less this stack's.", "check_against_measurements": "This method missed its check: for six elements, differences between mean shifts were 0.32 V off, where 0.25 was allowed and predicting no change gives 0.44. That supports a large change's direction, and not its size. The other quantities are unchecked. No measured shift was compared for Nb.", "limits": "There is no silicon channel, gate metal or fixed charge, and the layer was put at the interface by hand. The potentials have no explicit long-range electrostatics. PET-MAD's energies favour large dipoles more than r²SCAN's do, so it probably exaggerates differences between layers. The slab's free faces can set its gap. The melt's height is fixed by an assumed volume for each oxide, which the added thickness mostly repeats.", "note": "This is one small glass. Its step scatters from glass to glass by 0.6 to 1.2 V, depending on the layer, so only the mean of many is a prediction. A state's shares are as the DFT code divides it among the atoms, and another division would give other shares.", "zero_of_the_shifts": "The blank only adds HfO₂ to HfO₂, which should shift nothing, yet its vacuum step lies 0.26 ± 0.05 V from that of the stack with no layer, for an unknown cause. So the zero of these shifts is unsure by about that much, and those from the blank were mostly more negative than the measured ones. This layer's mean shift is negative from the blank and positive from the stack with no layer, so the calculation doesn't show which way it moves a threshold.", "threshold_shift_of_all_cells_V": {"mean": -0.194, "standard_error": 0.054, "cells": 128, "mean_from_the_stack_with_no_layer": 0.071}, "r2SCAN": {"vacuum_step_hafnia_less_silica_eV": -1.331, "slab_gap_eV": 3.139, "highest_filled_state_shares": {"O": 0.95, "Si": 0.0, "Hf": 0.04, "Nb": 0.01}, "lowest_empty_state_shares": {"O": 0.33, "Si": 0.01, "Hf": 0.02, "Nb": 0.64}, "threshold_shift_V": -0.287, "largest_force_left_eV_per_angstrom": 0.112, "dopants": {"Nb": {"effective_coordination_number": 4.59, "oxygen_bond_angstrom": 1.915, "share_of_its_oxygens_on_Si": 0.38, "share_of_its_oxygens_on_Hf": 0.47}}, "Si_O_Si_bridges": 40, "oxygens_on_one_Si": 16, "O_O_bonds": 0}, "structure_from_the_learned_potentials": {"cell_angstrom": [10.5, 10.5, 30.0], "elements": "O O O O O O Si Si O Si Si O Si Si O O O Si O O O O O Si O Si O O O O O O Si O O Si Si Si O Si O O O O Si O O O Si O O Si Si Si O Si O O O Si O Si O O O Si O O O Si O O O Hf O Hf O O Hf O O O O O Hf Hf O O O O O O Hf O Hf O O O O Hf O O O O O O Hf Hf Hf Hf O O Hf O O O Hf Hf O O O Hf O O O Hf Hf Hf O Hf O O O Hf Hf O O Hf O O O O O Hf O O Nb O O O O O Nb Nb O O Nb O O O Nb Nb Nb O O Nb O O O O O O", "tags": "0100101101011100000011111000011001011101100101010000111000100011111111112112211222121222121121121111222111121211222221222121222221211211121121111111111111111111111111111111", "positions_angstrom": [[6.141, 8.973, 7.474], [10.336, 5.501, 11.761], [9.391, 1.949, 9.234], [10.166, 5.298, 6.428], [1.09, 7.874, 10.078], [6.963, 2.756, 8.587], [8.3, 3.226, 9.393], [0.852, 0.914, 14.4], [1.742, 6.793, 5.656], [4.321, 8.64, 10.583], [8.683, 5.002, 7.034], [9.0, 0.189, 11.358], [9.61, 5.728, 13.219], [3.402, 7.99, 18.234], [5.403, 3.307, 6.629], [3.148, 7.397, 7.833], [1.824, 9.548, 8.157], [3.17, 6.574, 6.428], [3.683, 3.306, 8.607], [4.172, 9.455, 9.224], [1.792, 2.736, 19.246], [0.069, 4.914, 14.278], [8.331, 8.164, 11.328], [3.27, 3.69, 10.128], [4.174, 7.05, 10.294], [0.199, 6.823, 6.178], [8.494, 9.266, 6.75], [4.538, 7.1, 5.7], [6.724, 8.22, 5.179], [3.054, 2.413, 11.112], [0.135, 9.132, 17.127], [7.877, 6.436, 6.813], [0.592, 8.653, 8.744], [1.957, 4.687, 10.208], [10.077, 9.801, 9.228], [9.033, 0.4, 9.733], [1.704, 8.158, 11.562], [4.803, 4.026, 14.172], [7.638, 0.006, 8.988], [6.8, 7.661, 11.477], [7.456, 2.216, 13.104], [3.407, 5.007, 6.68], [8.854, 4.558, 8.608], [2.051, 6.687, 12.158], [5.357, 8.448, 6.117], [6.392, 7.315, 12.975], [4.016, 9.436, 6.459], [1.93, 4.132, 12.697], [8.147, 7.855, 5.968], [7.968, 3.675, 6.349], [6.979, 1.038, 6.641], [7.304, 10.127, 7.462], [2.626, 2.679, 12.668], [5.177, 5.816, 10.043], [5.862, 4.21, 12.955], [4.506, 4.257, 7.596], [0.11, 7.644, 7.58], [5.345, 5.358, 8.509], [5.824, 8.901, 11.083], [3.329, 9.028, 7.908], [9.567, 7.525, 5.2], [6.842, 2.643, 6.977], [7.78, 3.548, 10.904], [1.96, 7.989, 19.039], [3.084, 9.018, 11.56], [7.332, 3.708, 12.469], [4.512, 4.534, 10.761], [9.864, 0.376, 14.042], [6.617, 6.325, 10.57], [1.436, 5.263, 11.649], [0.61, 8.992, 12.42], [1.584, 1.532, 13.114], [10.368, 3.526, 24.819], [5.441, 1.844, 17.129], [6.997, 7.681, 20.423], [10.366, 10.216, 23.294], [5.117, 9.098, 23.006], [6.799, 5.295, 21.179], [5.09, 6.723, 20.732], [5.116, 6.376, 22.807], [5.117, 3.847, 22.997], [6.865, 3.527, 24.817], [3.402, 2.627, 21.13], [8.616, 9.102, 23.001], [5.053, 1.346, 20.641], [6.867, 4.965, 23.287], [10.369, 6.332, 24.759], [10.364, 1.083, 24.771], [6.59, 0.818, 15.926], [1.616, 9.097, 23.002], [8.612, 4.815, 19.509], [4.852, 5.215, 19.384], [1.616, 7.624, 24.391], [3.4, 0.126, 21.044], [1.71, 6.684, 20.744], [8.618, 3.852, 23.005], [0.672, 1.983, 15.637], [10.401, 7.752, 20.762], [5.265, 8.61, 15.326], [6.68, 9.364, 19.355], [5.124, 1.126, 22.81], [8.617, 6.379, 22.804], [3.364, 8.772, 24.821], [6.629, 10.371, 21.061], [6.924, 3.124, 17.616], [5.567, 0.44, 18.712], [6.659, 4.113, 19.419], [1.617, 2.378, 24.396], [8.714, 6.441, 20.658], [5.116, 7.626, 24.394], [10.43, 5.245, 21.171], [0.991, 6.929, 15.796], [10.369, 4.963, 23.288], [3.367, 6.33, 24.763], [1.621, 6.374, 22.805], [10.365, 8.774, 24.818], [3.367, 10.211, 23.293], [7.984, 1.157, 14.61], [6.866, 6.333, 24.762], [6.867, 8.775, 24.82], [8.618, 1.131, 22.81], [1.672, 1.259, 20.691], [1.619, 3.844, 23.001], [3.404, 1.479, 16.857], [3.368, 3.524, 24.818], [3.368, 4.962, 23.288], [8.616, 7.629, 24.389], [5.118, 2.379, 24.392], [3.369, 1.082, 24.762], [8.76, 1.29, 20.568], [1.613, 1.124, 22.813], [4.851, 8.115, 19.0], [8.129, 8.228, 16.164], [6.867, 10.217, 23.295], [10.437, 3.806, 19.578], [10.493, 10.424, 20.982], [9.214, 2.265, 19.004], [8.617, 2.378, 24.396], [9.0, 5.566, 16.18], [4.751, 2.796, 19.023], [6.871, 1.084, 24.77], [10.454, 2.448, 21.133], [5.531, 3.556, 15.579], [0.001, 9.139, 19.247], [2.018, 4.304, 16.135], [9.432, 7.314, 18.516], [2.58, 5.924, 15.747], [1.738, 10.28, 15.139], [6.911, 2.424, 20.604], [3.409, 7.643, 21.138], [3.311, 5.184, 21.254], [8.579, 9.987, 19.221], [3.26, 3.966, 19.758], [7.25, 4.735, 16.366], [3.897, 5.386, 14.433], [3.84, 2.772, 13.73], [6.713, 7.895, 14.758], [1.777, 5.2, 19.316], [9.326, 7.29, 13.62], [6.484, 6.045, 15.272], [2.124, 0.194, 16.97], [9.222, 9.218, 12.619], [10.366, 3.794, 15.832], [6.844, 5.619, 17.859], [7.748, 9.619, 13.825], [9.742, 7.493, 16.684], [8.263, 4.841, 13.146], [8.641, 2.971, 15.516], [1.352, 0.233, 18.768], [10.476, 4.113, 17.569], [3.266, 9.293, 17.258], [3.459, 6.673, 17.247]]}, "structure_after_r2SCAN": {"cell_angstrom": [10.5, 10.5, 30.0], "elements": "O O O O O O Si Si O Si Si O Si Si O O O Si O O O O O Si O Si O O O O O O Si O O Si Si Si O Si O O O O Si O O O Si O O Si Si Si O Si O O O Si O Si O O O Si O O O Si O O O Hf O Hf O O Hf O O O O O Hf Hf O O O O O O Hf O Hf O O O O Hf O O O O O O Hf Hf Hf Hf O O Hf O O O Hf Hf O O O Hf O O O Hf Hf Hf O Hf O O O Hf Hf O O Hf O O O O O Hf O O Nb O O O O O Nb Nb O O Nb O O O Nb Nb Nb O O Nb O O O O O O", "tags": "0100101101011100000011111000011001011101100101010000111000100011111111112112211222121222121121121111222111121211222221222121222221211211121121111111111111111111111111111111", "positions_angstrom": [[6.141, 8.973, 7.474], [10.45, 5.377, 11.802], [9.391, 1.949, 9.234], [10.166, 5.298, 6.428], [1.116, 7.846, 10.057], [6.963, 2.756, 8.587], [8.312, 3.216, 9.384], [1.11, 0.8, 14.417], [1.742, 6.793, 5.656], [4.359, 8.613, 10.568], [8.683, 5.002, 7.034], [9.065, 0.179, 11.361], [9.73, 5.643, 13.254], [3.857, 7.65, 18.399], [5.403, 3.307, 6.629], [3.148, 7.397, 7.833], [1.824, 9.548, 8.157], [3.17, 6.574, 6.428], [3.683, 3.306, 8.607], [4.172, 9.455, 9.224], [2.229, 2.413, 19.438], [0.226, 4.946, 14.348], [8.366, 8.157, 11.327], [3.368, 3.623, 10.161], [4.215, 7.032, 10.245], [0.199, 6.823, 6.178], [8.494, 9.266, 6.75], [4.538, 7.1, 5.7], [6.724, 8.22, 5.179], [3.265, 2.336, 11.146], [0.64, 8.898, 17.357], [7.877, 6.436, 6.813], [0.592, 8.653, 8.744], [2.021, 4.552, 10.265], [10.077, 9.801, 9.228], [9.039, 0.4, 9.733], [1.77, 8.044, 11.538], [5.056, 3.876, 14.249], [7.638, 0.006, 8.988], [6.845, 7.636, 11.538], [7.698, 2.106, 13.157], [3.407, 5.007, 6.68], [8.854, 4.558, 8.608], [2.149, 6.576, 12.128], [5.357, 8.448, 6.117], [6.506, 7.325, 13.069], [4.016, 9.436, 6.459], [2.047, 3.972, 12.75], [8.147, 7.855, 5.968], [7.968, 3.675, 6.349], [6.979, 1.038, 6.641], [7.304, 10.127, 7.462], [2.838, 2.554, 12.71], [5.223, 5.797, 10.054], [6.029, 4.059, 12.967], [4.506, 4.257, 7.596], [0.11, 7.644, 7.58], [5.345, 5.358, 8.509], [5.848, 8.855, 11.119], [3.329, 9.028, 7.908], [9.567, 7.525, 5.2], [6.842, 2.643, 6.977], [7.851, 3.483, 10.915], [2.43, 7.656, 19.226], [3.124, 8.939, 11.562], [7.503, 3.581, 12.502], [4.584, 4.511, 10.781], [10.114, 0.28, 14.035], [6.644, 6.298, 10.635], [1.54, 5.12, 11.713], [0.696, 8.848, 12.451], [1.915, 1.29, 13.113], [10.848, 3.172, 24.991], [5.779, 1.507, 17.3], [7.47, 7.372, 20.604], [10.846, 9.863, 23.465], [5.596, 8.744, 23.178], [7.31, 4.968, 21.344], [5.593, 6.38, 20.898], [5.595, 6.022, 22.979], [5.597, 3.493, 23.169], [7.344, 3.173, 24.988], [3.852, 2.288, 21.326], [9.096, 8.748, 23.173], [5.492, 1.0, 20.805], [7.346, 4.611, 23.459], [10.848, 5.979, 24.931], [10.844, 0.729, 24.942], [6.954, 0.659, 15.998], [2.095, 8.743, 23.174], [9.078, 4.582, 19.599], [5.355, 4.823, 19.606], [2.095, 7.27, 24.562], [3.87, -0.222, 21.214], [2.19, 6.338, 20.912], [9.097, 3.498, 23.176], [0.865, 2.048, 15.412], [10.88, 7.411, 20.946], [5.809, 8.431, 15.631], [7.166, 9.041, 19.512], [5.604, 0.772, 22.981], [9.096, 6.025, 22.976], [3.843, 8.419, 24.993], [7.095, 10.041, 21.215], [7.211, 2.869, 17.711], [6.06, 0.109, 18.838], [7.189, 3.762, 19.564], [2.096, 2.024, 24.567], [9.184, 6.134, 20.835], [5.595, 7.272, 24.565], [10.89, 4.89, 21.318], [1.385, 6.791, 15.942], [10.848, 4.609, 23.459], [3.846, 5.976, 24.934], [2.1, 6.02, 22.976], [10.844, 8.42, 24.99], [3.846, 9.857, 23.464], [8.304, 1.14, 14.694], [7.345, 5.979, 24.934], [7.346, 8.421, 24.991], [9.097, 0.778, 22.982], [2.137, 0.939, 20.878], [2.098, 3.491, 23.172], [3.745, 1.081, 17.029], [3.847, 3.17, 24.99], [3.847, 4.609, 23.46], [9.095, 7.275, 24.561], [5.598, 2.025, 24.564], [3.848, 0.728, 24.934], [9.183, 0.959, 20.756], [2.092, 0.771, 22.984], [5.31, 7.783, 19.15], [8.643, 8.08, 16.214], [7.346, 9.863, 23.466], [10.866, 3.471, 19.706], [10.957, 10.084, 21.188], [9.492, 2.028, 19.206], [9.096, 2.025, 24.568], [9.396, 5.404, 16.447], [5.126, 2.408, 19.184], [7.35, 0.73, 24.942], [10.891, 2.098, 21.256], [5.828, 3.409, 15.632], [0.466, 8.83, 19.473], [2.307, 4.179, 16.122], [9.804, 7.12, 18.707], [2.97, 5.785, 15.876], [1.916, 10.221, 15.315], [7.317, 2.111, 20.802], [3.903, 7.271, 21.296], [3.747, 4.823, 21.43], [9.052, 9.719, 19.42], [3.714, 3.624, 19.94], [7.555, 4.52, 16.466], [4.229, 5.282, 14.517], [4.025, 2.683, 13.802], [7.148, 7.748, 14.821], [2.261, 4.874, 19.455], [9.356, 7.191, 13.589], [6.977, 5.884, 15.332], [2.474, -0.238, 17.149], [9.331, 9.187, 12.585], [10.689, 3.77, 15.901], [7.207, 5.358, 17.992], [7.994, 9.546, 13.9], [10.138, 7.269, 16.863], [8.434, 4.69, 13.192], [8.887, 2.942, 15.614], [1.84, -0.092, 18.99], [10.882, 3.741, 17.684], [3.665, 8.882, 17.334], [3.894, 6.311, 17.44]]}, "run_times": ["melt and quench of 2 cells with the learned potential PET-MAD, 64 runs (172 atoms): 2,460 to 5,323 s each on 4 vCPUs (AMD EPYC, Intel Xeon).", "r²SCAN relaxation, 128 runs (172 atoms): 103 to 619 s each on 16 vCPUs (AMD EPYC, Intel Xeon).", "HSE06 single point, 4 runs (172 atoms): 422 to 573 s each on 16 vCPUs (AMD EPYC)."]}